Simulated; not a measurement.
{"formula": "C10H13ClN4O5S2", "space_group": "P-1", "property": "band gap", "method": {"name": "HSE06, without phonons or spin–orbit coupling, but for the values that name the coupling", "program": "dft", "known_error": "In our tests on crystals of molecules or rare-gas atoms, HSE06's gap was 2 to 4.6 eV narrower than our G₀W₀'s and 3.8 narrower than one measured band gap, though 0.3 above one edge of absorption."}, "notes": ["Coordinates of k are in the reciprocal axes of the conventional cell."], "values": {"band_gap_eV": 4.3, "gap_type": "indirect, but nearly direct", "valence_top_at": "zone-boundary point k = (0.5, 0.5, 0)", "conduction_bottom_at": "Γ", "least_direct_gap_eV": 4.31, "least_direct_gap_at": "zone-boundary point k = (0.5, 0.5, 0)", "band_gap_with_spin_orbit_eV": 4.3}, "structure": {"cell": {"a": 7.91, "b": 8.689, "c": 10.921, "alpha": 86.9, "beta": 75.29, "gamma": 74.06}, "sites": [["C", "2i", 0.0823, 0.1256, 0.1625], ["C", "2i", 0.1179, 0.1407, 0.0302], ["C", "2i", 0.1457, 0.1915, 0.6088], ["C", "2i", 0.1805, 0.9904, 0.2123], ["C", "2i", 0.2521, 0.0266, 0.9503], ["C", "2i", 0.2864, 0.3928, 0.4897], ["C", "2i", 0.3151, 0.8751, 0.1331], ["C", "2i", 0.3541, 0.8933, 0.0019], ["C", "2i", 0.3832, 0.1159, 0.4165], ["C", "2i", 0.3976, 0.3457, 0.035], ["H", "2i", 0.0095, 0.2616, 0.6052], ["H", "2i", 0.1739, 0.2235, 0.6953], ["H", "2i", 0.1586, 0.4691, 0.4748], ["H", "2i", 0.1526, 0.9769, 0.314], ["H", "2i", 0.1542, 0.0643, 0.6073], ["H", "2i", 0.28, 0.5897, 0.8244], ["H", "2i", 0.2823, 0.0415, 0.8485], ["H", "2i", 0.3455, 0.7356, 0.7178], ["H", "2i", 0.2904, 0.4173, 0.1093], ["H", "2i", 0.3084, 0.4293, 0.5769], ["H", "2i", 0.3956, 0.4047, 0.4098], ["H", "2i", 0.3622, -0.0036, 0.4366], ["H", "2i", 0.4805, 0.1955, 0.1726], ["O", "2i", 0.0174, 0.4128, 0.2454], ["O", "2i", 0.0772, 0.7934, 0.605], ["O", "2i", 0.314, 0.6056, 0.2478], ["O", "2i", 0.4818, 0.2446, 0.713], ["O", "2i", 0.5005, 0.1369, 0.3206], ["N", "2i", 0.2598, 0.6648, 0.7515], ["N", "2i", 0.2783, 0.2276, 0.5006], ["N", "2i", 0.4081, 0.3902, 0.9185], ["N", "2i", 0.4941, 0.783, 0.9234], ["S", "2i", 0.0618, 0.7198, 0.7271], ["S", "2i", 0.4339, 0.7054, 0.1997], ["Cl", "2i", -0.0008, 0.3036, 0.9611]], "relaxed_in": "r²SCAN+rVV10", "starting_structure": "a measured one from the Crystallography Open Database"}, "ground_state": {"method": "r²SCAN+rVV10", "program": "dft", "energy_above_hull_meV_per_atom": 270, "band_gap_eV": 3.46, "magnetic_order": "none"}, "notes_on_the_results": {"notes": ["Spin–orbit coupling doesn't change the gap in r²SCAN on this structure, and so is taken not to change HSE06's."]}, "run_times": {"this_property": ["HSE06 single point with band energies (70 atoms, 12 k-points, bands at 6 k-points): 54 s on 32 vCPUs (Intel Xeon).", "r²SCAN single point, 2 runs (70 atoms): 14 s (18 k-points) and 44 s (60 k-points) on 16 vCPUs (Intel Xeon).", "r²SCAN single point with band energies, 2 runs (70 atoms, 18 k-points): 18 s (bands at 22 k-points) and 60 s (bands at 64 k-points) on 16 vCPUs (Intel Xeon).", "r²SCAN+SOC single point with band energies (70 atoms, 18 k-points, with a search for the band edges over many further k-points): 42 s on 16 vCPUs (Intel Xeon).", "Together these used 76 vCPU-minutes.", "Of these, the runs added for a study of the band edges with spin–orbit coupling (methods run: r²SCAN, r²SCAN+SOC) used 47 vCPU-minutes.", "A calculation may also rest on runs that weren't added for it."]}}